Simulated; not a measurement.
{"formula": "AlSiCN", "space_group": "P3m1", "property": "dielectric response", "method": {"name": "r²SCAN perturbation theory, at 0 K", "program": "dft", "known_error": "In our tests against measurements, in r²SCAN, electronic permittivities of main-group and closed-shell compounds were typically 4% too high (65 crystals), and static ones under 20 were 4% off (85, mostly measured at room temperature)."}, "notes": ["The indices and the reflectance, at normal incidence, hold well below the gap and above the vibrations, and the polarisability is by Clausius and Mossotti's relation. A single permittivity is a mean over directions, and the single index and the reflectance follow from the mean electronic permittivity. The principal indices are listed lowest first, and the birefringence is their spread.", "Tensors have x along a and y in the plane of a and b, and a Born tensor is that of the atom at its site's listed position, with a row for each direction of the field.", "The listed frequencies are harmonic, at Γ and transverse, with each degenerate set given once. Stability away from Γ wasn't calculated.", "The static permittivity is for a cell that keeps its shape, so it leaves out any part from a piezoelectric strain.", "The remaining notes are on the crystal's structure and ground state.", "The gap in r²SCAN is typically 20 to 30% too narrow, by our tests."], "caution": "Some of these results are doubtful; see the notes after them.", "values": {"static_permittivity": 9.41, "electronic_permittivity": 5.36, "ionic_permittivity": 4.05, "refractive_index": 2.31, "principal_refractive_indices": [2.311, 2.316, 2.316], "birefringence": 0.005, "reflectance_below_the_gap": 0.157, "electronic_polarisability_Å3_per_formula_unit": 5.87, "static_permittivity_tensor": [[8.94, 0, 0], [0, 8.94, 0], [0, 0, 10.3]], "electronic_permittivity_tensor": [[5.36, 0, 0], [0, 5.36, 0], [0, 0, 5.34]], "born_charges_e": [{"site": "Al", "mean": 2.67, "tensor": [[2.47, 0, 0], [0, 2.47, 0], [0, 0, 3.08]]}, {"site": "Si", "mean": 2.8, "tensor": [[2.89, 0, 0], [0, 2.89, 0], [0, 0, 2.62]]}, {"site": "C", "mean": -2.73, "tensor": [[-2.91, 0, 0], [0, -2.91, 0], [0, 0, -2.37]]}, {"site": "N", "mean": -2.74, "tensor": [[-2.45, 0, 0], [0, -2.45, 0], [0, 0, -3.33]]}], "infrared_active_frequencies_cm-1": [258, 548, 657, 703, 793, 801], "permittivity_that_each_adds": [0.04, 0.45, 0.96, 1.21, 0.0, 1.39], "other_optical_frequencies_cm-1": [], "highest_polar_longitudinal_frequency_cm-1": 981}, "structure": {"cell": {"a": 3.091, "c": 5.022}, "sites": [["Al", "1a", 0, 0, 0], ["Si", "1b", "1/3", "2/3", 0.4894], ["C", "1a", 0, 0, 0.6011], ["N", "1b", "1/3", "2/3", 0.1293]], "relaxed_in": "r²SCAN", "starting_structure": "a calculated one from the Materials Project"}, "ground_state": {"method": "r²SCAN", "program": "dft", "energy_above_hull_meV_per_atom": 38, "magnetic_order": "none"}, "notes_on_the_results": {"notes": ["The k-mesh may be coarse for the vibrations. It wasn't refined further, since a small error in their forces would change the static permittivity by under 4%.", "Of the 4.05 that the ions add to the mean permittivity, 1.39 comes from the vibration at 801 cm⁻¹ (kinetic energy 70% C and 30% Si), 1.21 from that at 703 cm⁻¹ (41% Si, 40% N and 19% C) and 0.96 from that at 657 cm⁻¹ (71% N and 28% Al). The lowest vibration that adds 0.1 or more is at 548 cm⁻¹ (66% Al and 24% Si), and adds 0.45. The polar vibrations' mean frequency, weighted by what each adds and taken over inverse squares, is 693 cm⁻¹. That leaves out those under 548 cm⁻¹, which together add only 0.04.", "The lowest optical vibration's kinetic energy is 38% Al, 36% Si, 14% C and 12% N, and the highest one's 70% C and 30% Si."]}, "run_times": {"this_property": ["r²SCAN DFPT Γ-point phonons, permittivity and Born charges with their ground state (4 atoms, 243 k-points, further k-points of its own for the field's response): 14 s on 4 vCPUs (AMD EPYC)."]}}